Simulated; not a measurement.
{"formula": "Ba4PdTaO8", "space_group": "Cmmm", "property": "surface energy and band edges", "of": {"face": "(1 1 0)", "termination": "half a plane of Pd, with BaO at 0.80 Å beneath it as cut"}, "method": {"name": "r²SCAN on a slab, with HSE06 for the band edges that are marked so", "program": "dft"}, "notes": ["The cut leaves half of one plane on each side, and a face that ends in a whole plane can have very different values.", "The cut breaks 19.0 Ba–O (2.80 to 2.93 Å) and 7.1 Pd–O (2.06 to 2.16 Å) bonds per nm², for the two new faces together.", "The slab is bare and stoichiometric. A learned potential (PET-OMat) chose its cut and starting positions, from which r²SCAN relaxed it, with its middle held.", "The values leave out spin–orbit coupling.", "The remaining notes are on the crystal's structure and ground state.", "r²SCAN can choose the wrong magnetic order, or give one to a crystal that really has none."], "caution": "Some of these results are doubtful; see the notes after them.", "structure": {"cell": {"a": 5.856, "b": 13.178, "c": 5.847}, "sites": [["Ba", "4i", 0, 0.3546, 0], ["Ba", "4j", 0, 0.1434, 0.5], ["Pd", "2a", 0, 0, 0], ["Ta", "2c", 0.5, 0, 0.5], ["O", "4i", 0, 0.1561, 0], ["O", "4j", 0, 0.3468, 0.5], ["O", "8o", 0.2615, 0, 0.2614]], "relaxed_in": "r²SCAN", "starting_structure": "a calculated one, made by putting other elements into a structure from the Materials Project or the Crystallography Open Database and relaxing it with the learned potential PET-OMat", "slab": {"atoms": 112, "thickness_A": 21.4, "surface_cell": {"a": 7.21, "b": 11.69, "gamma": 90.0}}}, "values": {"surface_energy_J_per_m2": null, "ionisation_energy_eV": null, "electron_affinity_eV": null}, "ground_state": {"method": "r²SCAN", "program": "dft", "energy_above_hull_meV_per_atom": 11, "magnetic_order": "antiferromagnetic"}, "notes_on_the_results": {"notes": ["The slab, or the cell that it's set against, may not have kept the crystal's state of spins and orbitals. So its figures are unreliable, and none is given as a value.", "The remaining notes are on the crystal's structure and ground state.", "Without a U, the gap in r²SCAN of a compound with moments on an open d shell can be several times too narrow."], "on_the_method": {"known_error": "None applies, since it gives no value."}}, "run_times": {"this_property": ["The learned potential PET-OMat, first guess at the structure, which DFT may not use (28 atoms): 13 s on 4 vCPUs (Intel Xeon).", "The learned potential PET-OMat, screening and relaxations of candidate slabs, 4 runs: from 78 s (at most 96 atoms, 1 face) to 8.7 min (at most 200 atoms, 6 faces) on 16 vCPUs, summing to 18 min.", "r²SCAN relaxation in a fixed cell (56 atoms, 8 k-points, spin-polarised, cell with vacuum, 5 steps): 63 s on 16 vCPUs (AMD EPYC).", "r²SCAN single point, 2 runs (spin-polarised): 57 s (28 atoms, 90 k-points) and 3.4 min (56 atoms, 15 k-points, cell with vacuum) on 4 vCPUs (Intel Xeon).", "r²SCAN relaxation in a fixed cell, 9 runs (spin-polarised, cell with vacuum): from 1.8 min (84 atoms, 6 k-points, 7 steps) to 12 min (140 atoms, 12 k-points, 7 steps) on 16 vCPUs (AMD EPYC), summing to 37 min.", "r²SCAN single point, 11 runs (spin-polarised): from 34 s (56 atoms, 6 k-points, cell with vacuum) to 14 min (140 atoms, 30 k-points, cell with vacuum) on 16 vCPUs (AMD EPYC), summing to 30 min.", "r²SCAN single point with band energies, 4 runs (spin-polarised): from 9 s (28 atoms, 18 k-points, bands at 1 k-point) to 4.6 min (112 atoms, 12 k-points, bands at 14 k-points, cell with vacuum) on 16 vCPUs (AMD EPYC), summing to 7.0 min.", "HSE06 single point with band energies (28 atoms, 18 k-points, bands at 9 k-points, spin-polarised): 52 s on 16 vCPUs (AMD EPYC).", "HSE06 single point, 3 runs (6 k-points, spin-polarised, cell with vacuum): from 4.9 min (56 atoms) to 19 min (84 atoms) on 16 vCPUs (AMD EPYC), summing to 33 min.", "Together these used 34 vCPU-hours.", "These runs were for 3 cuts of its faces together."]}}